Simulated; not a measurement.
{"formula": "Ca4IrO6", "space_group": "R-3c", "property": "optical response and colour of a metal", "method": {"name": "r²SCAN", "program": "dft", "known_error": "In our tests on 21 metals, its reflectance near 633 nm missed the measured one by 4 percentage points in the median, but by 19 to 28 in copper, TiN and AuAl₂, and in an earlier test by 38 in VN."}, "notes": ["The spectrum is that of independent particles, without local fields or spin–orbit coupling. The free electrons' damping isn't calculated, but taken as 0.1 eV. The transitions between bands are smeared by 0.1 eV, and their lifetimes, which would smooth peaks and dips, are left out.", "A reflectance is a flat surface's at normal incidence, and the colour is that of its mirror reflection in daylight. They and ε are means over polarisations. The film is free-standing and has that mean ε, and the sunlight is AM1.5G. The sphere is far smaller than the wavelength, and a value for a range is a mean over photon energy.", "These are the figures of the magnetic order that is given, and can change much with that order. The plasma energy and colour can be far off if the moments are false. Its magnetic order, with its orbitals, has less symmetry than the structure, and so adds to any difference between polarisations. Domains, or warmth, would average that part out.", "The remaining notes are on the crystal's structure and ground state.", "The ground state's two gaps alone don't show whether spin–orbit coupling has inverted the bands.", "Without a U, r²SCAN can turn an insulating oxide or halide with moments into a metal.", "The magnetic orders were compared without spin–orbit coupling, which is strong on Ir, and can change which is lowest.", "r²SCAN can give a metal moments that are too large, or that the real one lacks, and can choose the wrong order."], "caution": "Some of these results are doubtful; see the notes after them.", "structure": {"cell": {"a": 9.328, "c": 11.144}, "sites": [["Ca", "6a", 0, 0, 0.25], ["Ca", "18e", 0.3615, 0, 0.25], ["Ir", "6b", 0, 0, 0], ["O", "36f", 0.0321, 0.1918, 0.3959]], "relaxed_in": "r²SCAN", "starting_structure": "a measured one from the Crystallography Open Database"}, "values": {"unscreened_plasma_energy_of_free_electrons_eV": null, "polarisation_of_plasmon_and_onset": "none, as they are those of the mean ε", "lowest_plasmon_eV": null, "interband_onset_eV": null, "reflectance_percent": {"450 nm": 15, "550 nm": 18, "633 nm": 15, "650 nm": 15}, "permittivity_at_633_nm": {"ε1": 5.2, "ε2": 0.0}, "interband_ε2": {"0.5 eV": 9.9, "0.75 eV": 1.9, "1 eV": 0.3, "1.25 eV": 0.01, "1.5 eV": 0.0, "2 eV": 0.0, "3 eV": 0.82, "5 eV": 0.96}, "colour_CIELAB": {"L*": 48, "a*": -4, "b*": 4, "C*": 6}, "sunlight_absorbed_by_an_opaque_piece_percent": 85, "daylight_through_a_10_nm_film_percent": 86, "width_of_hyperbolic_range_eV": null, "absorption_of_a_small_sphere_in_water_um2_per_um3": {"400 to 700 nm": 3.4, "700 to 1350 nm": 0.22}, "mean_interband_ε2_from_800_to_2500_nm": 1.6}, "ground_state": {"method": "r²SCAN", "program": "dft", "energy_above_hull_meV_per_atom": 30, "magnetic_order": "ferromagnetic", "kind_of_order_is_decided_in_this_method": false}, "notes_on_the_results": {"notes": ["In this method it is a semimetal, whose few free carriers depend on how the Fermi level is smeared. Their plasma energy comes out under 0.1 eV, which is too rough to count as a value, and the plasmon gets none either.", "Up to 8 eV, the mean ε₂ of the transitions between bands has 5 peaks, of which the lowest in energy and the most prominent are 1.5 at 2.7 eV, 1.7 at 3.6 eV, 5.5 at 6.0 eV and 6.7 at 7.6 eV. It is already over 1 at 0.3 eV, the lowest energy that is looked at, so no onset is given. But it falls under 1 higher up. Counting only energies below 5 eV, it stays there longest from 0.83 eV, and that stretch ends at 2.22 eV.", "At 633 nm, depending on the polarisation, the reflectance runs from 14 to 16%, a contrast of 3 points by the unrounded values.", "Between 0.5 and 5 eV, a small sphere of it in water absorbs with its most prominent peak at 0.73 eV, where its cross-section for each volume is 13 μm² per μm³ and ε is −2.4 + 2.9i for the polarisation that absorbs most. The sphere's plasmon needs ε₁ near −3.5 and a small ε₂.", "From 0.49 eV to 0.84 eV, ε₁ is negative for one polarisation and positive for another. But to count as hyperbolic it has to be larger in size than ε₂ in both, and no such range is 0.05 eV wide. Within that stretch it comes nearest at 0.72 eV, where ε is −1.4 + 3.1i across c and 2.4 + 1.2i along c.", "The order of its spins splits polarisations that the structure makes alike, so its contrast between polarisations and any hyperbolic range may owe something to that order, and aren't given as values.", "The remaining notes are on the crystal's structure and ground state.", "The magnetic order is undecided, since the lowest states are too close to rank with confidence.", "A distortion to a lower symmetry strains the crystal by up to 1.0% and shifts atoms by up to 0.03 Å, which is averaged out in the structure that is given."]}, "run_times": {"this_property": ["r²SCAN single point with independent-particle optics (22 atoms, 320 k-points, 139 empty bands, spin-polarised): 4.2 h on 16 vCPUs (Intel Xeon)."]}}